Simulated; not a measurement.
{"series": "β-Hydride elimination from tBu in M(tBu)Cl2, in the gas", "what_changes": "the central atom, M", "about": "These values are gathered from the members' own records, and the series may have further members that aren't given here. A pair of members is compared in the methods that have both. The methods disagree on it if two put it in opposite orders, each by more than any stated margin, and it's otherwise too close to tell if one is within that margin. Signs are counted likewise. A percentage is null where the mean size is within the margin. Agreement between methods doesn't show that they're right.", "quantities": [{"quantity": "the reaction's enthalpy at 298 K, in kJ/mol", "methods_and_checks": ["Single points, in Gaussian bases, on PBE0-D3(BJ) structures, with shared vibrational and spin–orbit terms. CCSD(T) is in a triple-zeta basis, with MP2's correction to quadruple zeta. A member may never have been made. The check that follows covers only the members that are marked as within it. On 16 measured enthalpies of reductive elimination (of H2, CH4, SiH4 or a halogen, mostly from groups 13 and 14), ωB97M-V is off by a mean of 11 kJ/mol (3.7%), and passes the marks that were set beforehand."], "members": [{"member": "B(tBu)Cl2", "ωB97M-V": 119.0, "PBE0-D3(BJ)": 125.7, "r²SCAN-D4": 117.9, "ωB97M(2)": 121.0, "CCSD(T)": 116.9}, {"member": "Al(tBu)Cl2", "ωB97M-V": 97.5, "PBE0-D3(BJ)": 107.5, "r²SCAN-D4": 98.2, "ωB97M(2)": 98.2, "CCSD(T)": 93.5}, {"member": "Ga(tBu)Cl2", "ωB97M-V": 98.9, "PBE0-D3(BJ)": 109.4, "r²SCAN-D4": 102.0, "ωB97M(2)": 103.1, "CCSD(T)": 102.9}, {"member": "In(tBu)Cl2", "ωB97M-V": 85.2, "PBE0-D3(BJ)": 97.5, "r²SCAN-D4": 91.1, "ωB97M(2)": 91.5, "CCSD(T)": 92.5}], "agreement": {"margin": 4.0, "all methods": {"on_each_member's_sign": {"agree": 4, "disagree": 0}, "on_each_pair's_order": {"agree": 4, "disagree": 0, "too_close_to_tell": 2}}, "PBE0-D3(BJ) against ωB97M-V": {"on_each_member's_sign": {"agree": 4, "disagree": 0}, "on_each_pair's_order": {"agree": 5, "disagree": 0, "too_close_to_tell": 1}, "mean_difference": 9.88, "mean_absolute_difference_as_percent_of_the_mean_size": 9.9, "mean_absolute_difference_in_changes_between_members_as_percent_of_their_mean_size": 16.8}, "r²SCAN-D4 against ωB97M-V": {"on_each_member's_sign": {"agree": 4, "disagree": 0}, "on_each_pair's_order": {"agree": 5, "disagree": 0, "too_close_to_tell": 1}, "mean_difference": 2.15, "mean_absolute_difference_as_percent_of_the_mean_size": 2.7, "mean_absolute_difference_in_changes_between_members_as_percent_of_their_mean_size": 22.8}, "ωB97M(2) against ωB97M-V": {"on_each_member's_sign": {"agree": 4, "disagree": 0}, "on_each_pair's_order": {"agree": 5, "disagree": 0, "too_close_to_tell": 1}, "mean_difference": 3.3, "mean_absolute_difference_as_percent_of_the_mean_size": 3.3, "mean_absolute_difference_in_changes_between_members_as_percent_of_their_mean_size": 18.5}, "CCSD(T) against ωB97M-V": {"on_each_member's_sign": {"agree": 4, "disagree": 0}, "on_each_pair's_order": {"agree": 4, "disagree": 0, "too_close_to_tell": 2}, "mean_difference": 1.3, "mean_absolute_difference_as_percent_of_the_mean_size": 4.3, "mean_absolute_difference_in_changes_between_members_as_percent_of_their_mean_size": 38.9}}}, {"quantity": "the saddle point's enthalpy over the separate reactants at 298 K, in kJ/mol", "methods_and_checks": ["Single points, in Gaussian bases, on PBE0-D3(BJ) structures, with shared vibrational and spin–orbit terms. CCSD(T) is in a triple-zeta basis, with MP2's correction to quadruple zeta. A member may never have been made. The check that follows covers only the members that are marked as within it. A check on 9 measured activation energies (of β-hydride elimination from alkyls of B, Al and Ga, and of the decay of SiH4, Si2H6 and GeH4) missed its marks, as only 5 gave a saddle in PBE0. With ωB97M-V added for such saddles, 9 of the same cases give one, and ωB97M-V is off by a mean of 10 kJ/mol (6.3%), and most on Si2H6, whose saddle lies under its products. Its changes between like molecules are 83% off, and too few are clear for a verdict."], "members": [{"member": "B(tBu)Cl2", "note": "It's within the check.", "ωB97M-V": 167.8, "PBE0-D3(BJ)": 158.5, "r²SCAN-D4": 159.9, "ωB97M(2)": 173.7, "CCSD(T)": 175.8}, {"member": "Al(tBu)Cl2", "note": "It's within the check.", "ωB97M-V": 150.7, "PBE0-D3(BJ)": 141.5, "r²SCAN-D4": 131.8, "ωB97M(2)": 156.3, "CCSD(T)": 153.9}, {"member": "Ga(tBu)Cl2", "note": "It's within the check.", "ωB97M-V": 196.9, "PBE0-D3(BJ)": 191.6, "r²SCAN-D4": 184.5, "ωB97M(2)": 198.9, "CCSD(T)": 196.8}, {"member": "In(tBu)Cl2", "ωB97M-V": 208.0, "PBE0-D3(BJ)": 206.9, "r²SCAN-D4": 201.3, "ωB97M(2)": 211.0, "CCSD(T)": 212.9}], "agreement": {"margin": 4.0, "all methods": {"on_each_member's_sign": {"agree": 4, "disagree": 0}, "on_each_pair's_order": {"agree": 6, "disagree": 0}}, "PBE0-D3(BJ) against ωB97M-V": {"on_each_member's_sign": {"agree": 4, "disagree": 0}, "on_each_pair's_order": {"agree": 6, "disagree": 0}, "mean_difference": -6.23, "mean_absolute_difference_as_percent_of_the_mean_size": 3.4, "mean_absolute_difference_in_changes_between_members_as_percent_of_their_mean_size": 14.2}, "r²SCAN-D4 against ωB97M-V": {"on_each_member's_sign": {"agree": 4, "disagree": 0}, "on_each_pair's_order": {"agree": 6, "disagree": 0}, "mean_difference": -11.5, "mean_absolute_difference_as_percent_of_the_mean_size": 6.3, "mean_absolute_difference_in_changes_between_members_as_percent_of_their_mean_size": 20.4}, "ωB97M(2) against ωB97M-V": {"on_each_member's_sign": {"agree": 4, "disagree": 0}, "on_each_pair's_order": {"agree": 6, "disagree": 0}, "mean_difference": 4.12, "mean_absolute_difference_as_percent_of_the_mean_size": 2.3, "mean_absolute_difference_in_changes_between_members_as_percent_of_their_mean_size": 7.1}, "CCSD(T) against ωB97M-V": {"on_each_member's_sign": {"agree": 4, "disagree": 0}, "on_each_pair's_order": {"agree": 6, "disagree": 0}, "mean_difference": 4.0, "mean_absolute_difference_as_percent_of_the_mean_size": 2.2, "mean_absolute_difference_in_changes_between_members_as_percent_of_their_mean_size": 12.9}}}]}